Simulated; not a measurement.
{"step": "CH2CHCH2* → CH2CHCH* + H*", "face": "CoAl(110)", "about": "Part of a network of reactions for the thermal atomic layer deposition of CoAl on itself. The slab was cut from the crystal at rev-vdW-DF2's lattice (a = 2.839 Å), and is 6.2 Å thick, with its lowest 50% of atoms held and Al and Co outermost. It's the face that NiAl and RhAl have lowest in rev-vdW-DF2, and its surface energy is 5% above that of CoAl's own lowest, (210), at the middle of the film's range of chemical potentials. In rev-vdW-DF2's tests of this slab with Cl, CO and an adatom, a finer k-mesh than the energies' moved an energy of adsorption by up to 0.02 eV (0.8%), a wider cell (where the site was the same) by 0.006 eV (0.3%), and more held layers by 0.04 eV (1.9%), where the percentages are of those energies' mean size. The clean slab has no moment in rev-vdW-DF2, but r²SCAN+rVV10 has a magnetic state that is 41 meV an atom lower, which isn't used.", "method": "Plane-wave PAW DFT in our DFT code. rev-vdW-DF2 made the structures and vibrations, from starts that learned potentials proposed, and r²SCAN+rVV10, optB88-vdW and RPBE are single points on those structures. optB88-vdW is close kin to rev-vdW-DF2, so their agreement shows little, and RPBE has no dispersion, so it binds large fragments too weakly. A star marks what is adsorbed. Each fragment is alone in its cell on a clean face, where a film that grows is crowded and rough. Energies are electronic, with no zero-point energy unless they say so. The slab is Al32Co32, with its lowest 32 atoms held, in a cell of 0.91 nm² by 22.5 Å, with a dipole correction. Its k-mesh is 2×2 shifted for structures and 3×3 shifted for energies, which are extrapolated from a Gaussian smearing of 0.2 eV. Each energy had a search for lower electronic states. rev-vdW-DF2's also tested for a magnet, and the other methods have spin only where it found one. Wavenumbers are with the slab held still, so by the reduced mass the stretch of a bond to one of its atoms is too low, by up to about half where that atom is much the lighter. Reactants and products are each at their lowest found, and apart, from runs that aren't among those timed here. Atoms count as bonded within 1.22 times the sum of their covalent radii plus 0.1 Å, and hollows of different stacking aren't told apart.", "search": "The learned potential PET-MAD began 18 scans and 40 guesses with the bonds half made, and refined the lowest, which it also tried at 24 other places. Another learned potential climbed from 32 copies of the lowest tops. DFT tried 4 of the lowest paths, and a lower one may exist. Moves between sites and conformers are taken to be faster than the step. One calculator jumped between all these structures, which is the likely cause of any warning on its trajectory's energy.", "known_errors": ["Against 15 barriers of small molecules on Ru, Rh, Ir and NiAl, derived from measurements (three are those of functionals that match molecular beams, one of them RPBE), the mean absolute error was 0.41 eV (46% of the mean size) in rev-vdW-DF2, 0.50 (55%) in r²SCAN+rVV10, 0.35 (39%) in optB88-vdW and 0.16 (18%) in RPBE. On average rev-vdW-DF2 put the 7 from the gas 0.56 eV (77%) too low, the 5 splittings on the surface 0.29 eV (31%) too low and the 3 recombinations 0.28 eV (22%) too high. In rev-vdW-DF2, 29 differences between them of over 0.2 eV (0.87 on average) were 58% off, and 86% had the right sign. So rev-vdW-DF2 missed our pass mark (0.2 eV and 25%, with differences under 50% off and 85% right in sign). RPBE met it. Trends between faces are barely tested. No measured case had a halogen, a precursor or a large ligand, or was on Mo or a silicide.", "A random 162 steps were searched again on PET-MAD alone, about three times as hard and from another seed. In rev-vdW-DF2 its top was over 0.1 eV lower (about 14% of a typical barrier) in 24, and that much higher in 11. Only 10 of the lower ones were converged saddles that lead to the products, and those were at most 0.5 eV lower.", "As a test of the program alone, VASP made r²SCAN+rVV10 single points on the same structures for 1099 steps of smaller fragments without spin. Its barriers differed from our DFT code's by a mean 0.004 eV (0.6% of their mean size), and by at most 0.03."], "outcome": "The top is a saddle that was converged on DFT's forces, with a negative curvature along its mode. DFT relaxations from its two sides gave the structures before and after it. Those could stop at 0.05 eV/Å, so either may be a shelf and no true minimum.", "top_above_the_reactants_eV": {"rev-vdW-DF2": 0.55, "r²SCAN+rVV10": 0.48, "optB88-vdW": 0.66, "RPBE": 0.68, "range": "0.20 eV, 34% of their mean size (0.18 eV without RPBE)"}, "reaction_energy_eV": {"rev-vdW-DF2": -0.11, "r²SCAN+rVV10": -0.21, "optB88-vdW": -0.01, "RPBE": 0.0, "range": "0.21 eV, of values near zero (0.20 eV without RPBE)", "signs": "too near zero to tell"}, "rates": {"about": "By transition-state theory, at kT/h over the highest in free energy of the top and the two sides, with no tunnelling, diffusion or count of equivalent paths. Where two fragments meet, a constant is per site, and is to be multiplied by both coverages. The adsorbate's atoms vibrate harmonically on a rigid slab, with imaginary modes and those under 50 cm⁻¹ raised to that, which understates the entropy of what is loosely bound.", "°C": [200, 300, 400], "forward": {"rev-vdW-DF2_zero_point_change_to_the_top_eV": -0.16, "rev-vdW-DF2_prefactor_over_the_top_at_300_°C_per_s": "2.7e+12", "log10_rate_constant_per_s": {"rev-vdW-DF2": [8.2, 9.0, 9.6], "r²SCAN+rVV10": [8.9, 9.5, 10.0], "optB88-vdW": [7.0, 8.0, 8.7], "RPBE": [6.8, 7.9, 8.6], "range": [2.1, 1.6, 1.4], "range_without_RPBE": [1.9, 1.5, 1.3]}}, "backward": {"rev-vdW-DF2_zero_point_change_to_the_top_eV": 0.0, "rev-vdW-DF2_prefactor_over_the_top_at_300_°C_per_s": "7.5e+12", "log10_rate_constant_per_s": {"rev-vdW-DF2": [5.9, 7.1, 8.0], "r²SCAN+rVV10": [5.4, 6.8, 7.7], "optB88-vdW": [5.7, 7.0, 7.9], "RPBE": [5.7, 7.0, 7.9], "range": [0.5, 0.3, 0.3], "range_without_RPBE": [0.5, 0.3, 0.3]}}}, "in_rev-vdW-DF2": {"apart": {"CH2CHCH2*": "C to 1 Co (×3)", "CH2CHCH*": "C to 1 Al and 2 Co; C to 1 Co (×2)", "H*": "H to 2 Co"}, "along_the_path": {"before": {"eV_against_the_top_on_the_structures_mesh": -0.5, "parting_C6–H8_Å": 1.12, "bonded": "C to 1 Co (×2); C to 1 Al and 2 Co"}, "top": {"eV_against_the_top_on_the_structures_mesh": 0.0, "parting_C6–H8_Å": 1.72, "bonded": "C to 1 Co (×2); C to 1 Al and 2 Co; H to 1 Co"}, "after": {"eV_against_the_top_on_the_structures_mesh": -0.41, "parting_C6–H8_Å": 2.75, "bonded": "C to 1 Co (×2); C to 1 Al and 2 Co; H to 2 Co"}}, "at_the_top": {"bonds_to_the_slab_Å": {"C1–Co(s)": [2.12], "C4–Co(s)": [1.97], "C6–Co(s)": [1.92, 2.08], "C6–Al(s)": [2.21], "H8–Co(s)": [1.51]}, "own_bonds_Å": {"C1–H2": 1.09, "C1–H3": 1.09, "C1–C4": 1.43, "C4–H5": 1.1, "C4–C6": 1.46, "C6–H7": 1.12}, "bader_charge_e": -0.85, "bader_charges_e": {"C1": -0.17, "H2": 0.03, "H3": 0.04, "C4": -0.14, "H5": 0.03, "C6": -0.56, "H7": 0.02, "H8": -0.1}, "work_function_eV": {"clean": 5.0, "with_it": 4.37}, "d_band_centre_of_the_bonded_atoms_when_clean_eV": -0.72, "largest_move_of_a_slab_atom_Å": 0.29, "wavenumbers_cm-1": "727i 98 203 247 318 359 433 530 582 746 806 856 913 943 1101 1131 1170 1319 1426 1864 2777 2962 2992 3075", "structure_Å": "C1 0.00 0.00 2.07; H2 -0.79 0.68 2.40; H3 1.00 0.28 2.43; C4 -0.32 -1.38 1.92; H5 0.37 -2.18 2.24; C6 -1.64 -1.67 1.38; H7 -2.46 -1.21 1.99; H8 -1.77 -3.38 1.39; Co(s) -0.36 -0.66 0.09; Al(s) -2.86 -0.56 -0.08; Co(s) -1.89 -2.92 -0.04"}}, "run_times": ["a search for a fragment's poses with the learned potential PET-MAD (72 atoms): 118 s on 16 vCPUs (AMD EPYC).", "a search for a step's saddles with the learned potential PET-MAD (72 atoms): 520 s on 16 vCPUs (AMD EPYC).", "rev-vdW-DF2 search for a saddle and its ends in our DFT code, with the learned potential PET-MAD choosing the steps, 2 runs (72 atoms): 299 to 312 s each on 16 vCPUs (AMD EPYC).", "rev-vdW-DF2 relaxation of a slab in our DFT code (64 atoms): 17 s on 16 vCPUs (AMD EPYC).", "rev-vdW-DF2 single point on a slab in our DFT code, with a search for lower electronic states, 3 runs (64 to 72 atoms): 11 to 270 s each on 16 vCPUs (AMD EPYC).", "r²SCAN+rVV10 single point on a slab in our DFT code, with a search for lower electronic states, 2 runs (64 to 72 atoms): 62 to 85 s each on 16 vCPUs (AMD EPYC).", "optB88-vdW single point on a slab in our DFT code, with a search for lower electronic states, 2 runs (64 to 72 atoms): 23 to 24 s each on 16 vCPUs (AMD EPYC).", "RPBE single point on a slab in our DFT code, with a search for lower electronic states, 2 runs (64 to 72 atoms): 15 to 18 s each on 16 vCPUs (AMD EPYC).", "searches for saddles and their ends with a learned potential, and not DFT (72 atoms): 16 s on one shared H100.", "rev-vdW-DF2 force constants of an adsorbate by finite differences in our DFT code, 2 runs (72 atoms): 169 to 214 s each on 16 vCPUs (AMD EPYC)."]}